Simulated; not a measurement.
{"subject": "A step of wet etching: the Ga–N bond of Ga(OH)₂(H₂O)–NHGa(OH)₂(H₂O), attacked in water by HCl, with 3 further water molecules", "context": "The cluster is a free molecule that stands for one site of GaN, with no lattice to hold it. A metal starts with at most four neighbours here, fewer than it has in many solids, and so may react far more easily than its film. Its levels include its uptake of water, which is taken to be fast, so they aren't like for like with a nonmetal's. It can take up only the case's own few waters, which it shares with any second metal, so it may still have too few. The etchant is met in hydrochloric acid and the SC-2 clean. Clusters and etchants are crossed systematically, so this needn't be a workable etch, and one step's rate isn't a film's etch rate.", "cluster_smiles": "[OH][Ga]([OH])(<-[OH2])[NH:2][Ga:1]([OH])([OH])<-[OH2]", "etchant_smiles": "[ClH:3]", "numbered_atoms": "1 is the centre, 2 leaves it, and 3 or an atom like it attacks. Protons on N, O, S and halogens are free to move, so the names are of the starting forms.", "total_charge": 0, "method": {"search": "A learned potential (OrbMol-v2), with a correction for the solvent that we fitted to DFT, searched at random for the complexes, intermediates and saddles, with protons passing directly or by way of the other molecules. It kept only paths on which the named etchant breaks the named bond, though a water may bind the centre too, and which leave the cluster's other bonds whole. So an attack by another of the molecules, on another bond or on a capping group may be faster. It also left out structures with a further bridge to a metal, which can be much lower. Most of that search ran on a quicker network that we taught to copy the potential, which then refined the lowest. A second search tried more of the waters on each metal, and other ways of sharing them and their protons, at the minima and saddles of the likelier paths, and a third did so again at those that then seemed to decide the barrier. DFT converged those that seemed clearly lower, and ωB97M-V chose among them. B3LYP-D4 binds each of a metal's ligands about 10 kJ/mol more weakly than ωB97M-V. That, and its liking for H₃O⁺, were then allowed for in choosing those forms, the paths and the side wells. All structures are closed shells, so no path by way of radicals, or of the solid's own electrons and holes, was searched.", "structures_and_vibrations": "B3LYP-D4 in PySCF, in a C-PCM continuum of water with SMD's radii (but at least 2 Å for metals), then converged the lowest candidates, followed each saddle downhill to both its ends by relaxations in short steps, and gave the vibrations, by differences of its forces. Its basis is def2-SVP on H to F, and def2-TZVP on heavier atoms without the main groups' f functions, with diffuse functions on N, chalcogens and halogens. Every structure, vibration and energy here is from DFT or beyond. ", "energies": "Final energies are single points by PySCF, in the def2-TZVPD basis with density fitting, in SMD's continuum of water at 25 °C, with SMD18's radii for Br and I and at least 2 Å for each metal. Elements past Kr have def2's scalar-relativistic core potentials, and there is no other relativity, no spin–orbit coupling and no counterpoise correction. The second continuum is C-PCM, with 1.2 times the van der Waals radii (1.32 Å for H, and at least 2.4 Å for metals) and no surface tensions. The values in a vacuum are on the same structures. There most ions with two or more negative charges don't bind their last electrons, which only the basis holds in. CCSD(T) is a composite estimate of its basis limit in a vacuum, with ωB97M-V's solvation energy added: Hartree–Fock in quadruple zeta, MP2's correlation extrapolated from triple and quadruple zeta (both by PySCF), and Psi4's DLPNO-CCSD(T) less its local MP2 in triple zeta, with its normal cut-offs, but for a tight one on pairs and looser ones on triples. The bases are jun-cc-pV(n+d)Z for H, B to F and Al to Cl, cc-pwCVnZ for the d block, and aug-cc-pwCVnZ less its highest diffuse shell for the heavier p block, with core potentials from Cu on. The d block's outer cores and the heavier p block's d shells are correlated, and other cores are frozen. On 14 small reactions of ours, the local approximation was 0.014 eV (0.6% of their mean size) from canonical CCSD(T) on average, and at most 0.04 eV (3%), and bound every complex a little too weakly.", "charges_and_bond_orders": "Charges, Wiberg's bond orders (both in intrinsic atomic orbitals) and frontier levels are ωB97M-V's in SMD. Atoms are numbered by their lines in that point's own structure, and angles are in degrees.", "free_energies": "A free energy adds to each method's energy the zero-point and thermal terms of a rigid rotor and harmonic oscillator, with Grimme's free-rotor entropy for soft modes, at 1 mol/L. Each state is the lowest arrangement that was found for it, with no symmetry number or entropy of conformers, so values are for one bond. Changes of conformer and of hydrogen bonds, the moves of protons away from an intermediate's centre or within the reactants' and products' complexes, and a metal's uptake of water are all taken to be fast.", "barriers_and_rates": "The barrier is the largest rise in free energy along the path, from the separate reactants, their complex, or any intermediate that is reached before that rise's top. B3LYP-D4, with estimated thermal terms, judges which minima off the path are so reached. But where such a minimum seemed deep enough to raise the barrier, and its way in lay within about 30 kJ/mol of that top, ωB97M-V at 25 °C settles it for all methods. Every method's barrier is along the path that is lowest by ωB97M-V, which needn't be its own lowest. Rates are Eyring's, with no tunnelling or recrossing. The continuum is that of pure water at 25 °C at every temperature, which is a rough stand-in for a hot or concentrated bath, and its own entropy is counted in the energy. Bringing molecules together costs a gas's entropy here, so a barrier from the separate reactants probably grows too fast with temperature, by roughly 15 kJ/mol in 100 K, and these rates give no reliable activation energy."}, "known_errors": "These calculations missed their check against measurements, in every method. On 31 measured rates of molecules in water, ωB97M-V's barriers are 13 kJ/mol (17%) off on average, which is over a hundredfold in rate. It orders 49 of 53 clearly different pairs of molecules' rates rightly, but its differences are about as far off as the measured ones are large. Against 19 etch rates of Si, Ge and their compounds, each taken as one site's barrier, it's 27 kJ/mol (30%) off, and orders only 16 of 21 clear pairs rightly, so it doesn't predict selectivities. Its 22 activation energies are 30 kJ/mol (51%) too low on average. No molecule tested an oxidation, fluoride's attack on Si, or any bond of Si or Ge but Si–O, and nothing tested HfO₂, ZrO₂, a low-k film or any III–V compound but AlN. For metals, ωB97M-V's barriers are 15 kJ/mol (29%) too low on average for eight exchanges on dissolved Al and Ga. Against nine etch rates of metals' oxides they are 44 (54%) too low, and order only 8 of 14 clear pairs rightly. In our own tests, three new searches in place of the one, with an earlier and less thorough way of following them up, moved 102 barriers by 4 kJ/mol (6%) on average, 13 of them by over 10, and by at most 26. Converging and vibrating the structures again in a triple-zeta basis on every atom moved 21 smaller cases' barriers by 1.2 kJ/mol (1.4%) on average, and by at most 4. The forces leave out the grid's response. Adding it, on a finer grid, moved 34 structures' free energies by 0.3 kJ/mol on average (0.4% of a typical barrier), and by at most 3.", "separate_reactants": {"about": "The zero of every level is the cluster alone at 1 mol/L, and the etchant together with its waters at 1 mol/L, each in the continuum. That leaves out the coming together of Cl⁻ and H₃O⁺ from a dilute bath, whose free energy is +22 kJ/mol by ωB97M-V at 1 mol/L, from three waters round each. The cluster's form has NH₂(Ga)(Ga) and OH(Ga) in place of the named form's NH(Ga)(Ga) and OH₂(Ga), since none was found that is clearly lower by ωB97M-V. Its metal has taken up no more water there, so the other levels include any that it then binds.", "cluster": {"centre": "Ga6", "centre's_charge": 1.39, "centre's_neighbours": [{"atoms": "Ga6–N5", "group": "NH₂(Ga), which leaves", "length_ang": 1.963, "bond_order": 0.54, "charge": -0.96, "hydrogen_bonds_accepted": 0}, {"atoms": "Ga6–O7", "group": "OH₂", "length_ang": 1.975, "bond_order": 0.42, "charge": -0.71, "hydrogen_bonds_accepted": 0, "angle_from_the_leaving_atom": 96}, {"atoms": "Ga6–O8", "group": "OH", "length_ang": 1.833, "bond_order": 0.71, "charge": -0.95, "hydrogen_bonds_accepted": 0, "angle_from_the_leaving_atom": 109}, {"atoms": "Ga6–O9", "group": "OH", "length_ang": 1.825, "bond_order": 0.74, "charge": -0.92, "hydrogen_bonds_accepted": 0, "angle_from_the_leaving_atom": 119}], "highest_filled_eV": -10.765, "lowest_empty_eV": 0.337}, "etchant_with_its_waters": {"molecules": "Cl⁻ + H₃O⁺ + 2 H₂O", "highest_filled_eV": -9.665}}, "mechanism": "binding first: the metal takes a new group, beside its waters or in place of one, and the bond breaks afterwards", "lowest_path_found": [{"point": "the reactants' complex", "molecules": "Ga₂H₁₂NO₇⁺ + Cl⁻ + 2 H₂O", "free_energy_at_25_C_kJ_per_mol": {"ωB97M-V": -35.9, "PBE0-D3(BJ)": -31.6, "r²SCAN-D4": -35.2, "LC-ωPBE-D3(BJ)": -31.0, "ωB97M-V in C-PCM": -37.8}, "energy_without_thermal_terms_by_ωB97M-V_kJ_per_mol": -105.3, "centre": "Ga6", "centre's_charge": 1.35, "centre's_neighbours": [{"atoms": "Ga6–N5", "group": "NH₂(Ga), which leaves", "length_ang": 1.992, "bond_order": 0.49, "charge": -0.96, "hydrogen_bonds_accepted": 0}, {"atoms": "Ga6–O7", "group": "OH", "length_ang": 1.858, "bond_order": 0.65, "charge": -0.89, "hydrogen_bonds_accepted": 1, "angle_from_the_leaving_atom": 108}, {"atoms": "Ga6–O8", "group": "OH", "length_ang": 1.881, "bond_order": 0.58, "charge": -0.87, "hydrogen_bonds_accepted": 1, "angle_from_the_leaving_atom": 107}, {"atoms": "Ga6–O9", "group": "OH", "length_ang": 1.835, "bond_order": 0.72, "charge": -0.95, "hydrogen_bonds_accepted": 0, "angle_from_the_leaving_atom": 110}]}, {"point": "held point 1", "what": "No lower saddle was found for this part, in which Ga6–Cl10 forms. In its place this is the structure relaxed with Ga6–Cl10 held apart, from which DFT falls to the bonded side when it's let go.", "force_left_on_that_bond_eV_per_ang": 0.11, "free_energy_at_25_C_kJ_per_mol": {"ωB97M-V": -21.2, "PBE0-D3(BJ)": -26.5, "r²SCAN-D4": -22.5, "LC-ωPBE-D3(BJ)": -20.7, "ωB97M-V in C-PCM": -19.1}, "energy_without_thermal_terms_by_ωB97M-V_kJ_per_mol": -87.1, "centre": "Ga6", "centre's_charge": 1.38, "centre's_neighbours": [{"atoms": "Ga6–N5", "group": "NH₂(Ga), which leaves", "length_ang": 1.965, "bond_order": 0.53, "charge": -0.96, "hydrogen_bonds_accepted": 0}, {"atoms": "Ga6–O7", "group": "OH", "length_ang": 1.848, "bond_order": 0.65, "charge": -0.89, "hydrogen_bonds_accepted": 1, "angle_from_the_leaving_atom": 107}, {"atoms": "Ga6–O8", "group": "OH₂", "length_ang": 1.926, "bond_order": 0.48, "charge": -0.71, "hydrogen_bonds_accepted": 0, "angle_from_the_leaving_atom": 114}, {"atoms": "Ga6–O9", "group": "OH", "length_ang": 1.834, "bond_order": 0.73, "charge": -0.92, "hydrogen_bonds_accepted": 0, "angle_from_the_leaving_atom": 113}, {"atoms": "Ga6–Cl10", "group": "Cl", "length_ang": 3.836, "bond_order": 0.04, "charge": -0.79, "hydrogen_bonds_accepted": 3, "angle_from_the_leaving_atom": 64}]}, {"point": "intermediate 1", "what": "an intermediate with the bond whole, and a new group other than water on the metal", "molecules": "Ga₂H₈NO₅Cl + 4 H₂O", "free_energy_at_25_C_kJ_per_mol": {"ωB97M-V": -53.0, "PBE0-D3(BJ)": -58.9, "r²SCAN-D4": -52.5, "LC-ωPBE-D3(BJ)": -54.9, "ωB97M-V in C-PCM": -53.8}, "energy_without_thermal_terms_by_ωB97M-V_kJ_per_mol": -119.1, "centre": "Ga6", "centre's_charge": 1.22, "centre's_neighbours": [{"atoms": "Ga6–N5", "group": "NH₂(Ga), which leaves", "length_ang": 1.965, "bond_order": 0.53, "charge": -0.95, "hydrogen_bonds_accepted": 0}, {"atoms": "Ga6–O7", "group": "OH", "length_ang": 1.851, "bond_order": 0.65, "charge": -0.88, "hydrogen_bonds_accepted": 1, "angle_from_the_leaving_atom": 111}, {"atoms": "Ga6–O8", "group": "OH", "length_ang": 1.856, "bond_order": 0.62, "charge": -0.85, "hydrogen_bonds_accepted": 2, "angle_from_the_leaving_atom": 106}, {"atoms": "Ga6–Cl10", "group": "Cl", "length_ang": 2.232, "bond_order": 0.82, "charge": -0.44, "hydrogen_bonds_accepted": 0, "angle_from_the_leaving_atom": 107}]}, {"point": "saddle 1", "what": "Between the two ends of its descents, Ga6–N5 breaks.", "unstable_mode_per_cm": "97i", "that_mode_mostly_changes": ["N5–Ga6"], "free_energy_at_25_C_kJ_per_mol": {"ωB97M-V": 1.3, "PBE0-D3(BJ)": 1.8, "r²SCAN-D4": 1.7, "LC-ωPBE-D3(BJ)": 7.4, "ωB97M-V in C-PCM": -16.5}, "energy_without_thermal_terms_by_ωB97M-V_kJ_per_mol": -59.4, "centre": "Ga6", "centre's_charge": 1.19, "centre's_neighbours": [{"atoms": "Ga6–N5", "group": "NH₂(Ga), which leaves", "length_ang": 2.935, "bond_order": 0.12, "charge": -0.98, "hydrogen_bonds_accepted": 0}, {"atoms": "Ga6–O7", "group": "OH", "length_ang": 1.879, "bond_order": 0.58, "charge": -0.86, "hydrogen_bonds_accepted": 1, "angle_from_the_leaving_atom": 80}, {"atoms": "Ga6–O8", "group": "OH", "length_ang": 1.878, "bond_order": 0.58, "charge": -0.86, "hydrogen_bonds_accepted": 1, "angle_from_the_leaving_atom": 77}, {"atoms": "Ga6–O9", "group": "OH", "length_ang": 1.844, "bond_order": 0.68, "charge": -0.94, "hydrogen_bonds_accepted": 0, "angle_from_the_leaving_atom": 75}, {"atoms": "Ga6–Cl10", "group": "Cl", "length_ang": 2.278, "bond_order": 0.74, "charge": -0.49, "hydrogen_bonds_accepted": 0, "angle_from_the_leaving_atom": 177}]}, {"point": "the products' complex", "molecules": "GaH₇NO₃⁺ + GaH₃O₃Cl⁻ + 3 H₂O", "free_energy_at_25_C_kJ_per_mol": {"ωB97M-V": -62.8, "PBE0-D3(BJ)": -66.6, "r²SCAN-D4": -64.3, "LC-ωPBE-D3(BJ)": -62.1, "ωB97M-V in C-PCM": -71.9}, "energy_without_thermal_terms_by_ωB97M-V_kJ_per_mol": -131.3, "centre": "Ga6", "centre's_charge": 1.21, "centre's_neighbours": [{"atoms": "Ga6–N5", "group": "NH₃(Ga), which leaves", "length_ang": 3.714, "bond_order": 0, "charge": -0.8, "hydrogen_bonds_accepted": 0}, {"atoms": "Ga6–O7", "group": "OH", "length_ang": 1.868, "bond_order": 0.6, "charge": -0.86, "hydrogen_bonds_accepted": 2}, {"atoms": "Ga6–O8", "group": "OH", "length_ang": 1.861, "bond_order": 0.61, "charge": -0.87, "hydrogen_bonds_accepted": 1}, {"atoms": "Ga6–O9", "group": "OH", "length_ang": 1.855, "bond_order": 0.65, "charge": -0.9, "hydrogen_bonds_accepted": 1}, {"atoms": "Ga6–Cl10", "group": "Cl", "length_ang": 2.235, "bond_order": 0.81, "charge": -0.45, "hydrogen_bonds_accepted": 0}]}], "barrier": {"at_25_C_kJ_per_mol": {"ωB97M-V": 54.3, "PBE0-D3(BJ)": 60.7, "r²SCAN-D4": 54.2, "LC-ωPBE-D3(BJ)": 62.3, "ωB97M-V in C-PCM": 37.3}, "range_over_the_methods_kJ_per_mol": 25.0, "that_range_as_percent_of_ωB97M-V's_barrier": 46, "by_ωB97M-V_it_runs": "from intermediate 1 to saddle 1", "its_parts_by_ωB97M-V_kJ_per_mol": {"energy_in_a_vacuum": 67.9, "the_continuum": -8.2, "zero_point_energy": -7.0, "thermal_enthalpy": -1.3, "minus_T_times_entropy": 2.8}, "the_same_rise_by_the_structures'_B3LYP-D4_kJ_per_mol": 65.7}, "rates": [{"celsius": 25, "barrier_by_ωB97M-V_kJ_per_mol": 54.3, "log10_of_the_rate_per_second_with_1_mol_per_L_of_etchant_with_its_parts_together": {"ωB97M-V": 3.3, "PBE0-D3(BJ)": 2.2, "r²SCAN-D4": 3.3, "LC-ωPBE-D3(BJ)": 1.9, "ωB97M-V in C-PCM": 6.3}}, {"celsius": 80, "barrier_by_ωB97M-V_kJ_per_mol": 54.6, "log10_of_the_rate_per_second_with_1_mol_per_L_of_etchant_with_its_parts_together": {"ωB97M-V": 4.8, "PBE0-D3(BJ)": 3.8, "r²SCAN-D4": 4.8, "LC-ωPBE-D3(BJ)": 3.6, "ωB97M-V in C-PCM": 7.3}}], "net_reaction": {"about": "That bond's reaction with the neutral reagent, between separate molecules in the continuum with no explicit water, each at 1 mol/L but for water, which is pure. The form of [OH][Ga]([OH])(<-[OH2])[NH][Ga]([OH])([OH])<-[OH2] that is used has NH₂(Ga)(Ga) and OH(Ga) in place of the named form's NH(Ga)(Ga) and OH₂(Ga), since none was found that is clearly lower by ωB97M-V. The form of [NH2][Ga]([OH])([OH])<-[OH2] that is used has NH₃(Ga) and OH(Ga) in place of the named form's NH₂(Ga) and OH₂(Ga), since none was found that is clearly lower by ωB97M-V. Against eight measured equilibria, ωB97M-V's net reactions are 28 kJ/mol (109%) too favourable for the four in which HF replaces a borate's OH, and 6 (47%) off on average for the rest.", "smiles": "Cl + [OH][Ga]([OH])(<-[OH2])[NH][Ga]([OH])([OH])<-[OH2] >> [NH2][Ga]([OH])([OH])<-[OH2] + [OH][Ga]([OH])(<-[OH2])[Cl]", "free_energy_at_25_C_kJ_per_mol": {"ωB97M-V": -77.1, "PBE0-D3(BJ)": -74.9, "r²SCAN-D4": -72.7, "LC-ωPBE-D3(BJ)": -73.8, "CCSD(T)": -78.5, "ωB97M-V in C-PCM": -66.6}, "energy_without_thermal_terms_by_ωB97M-V_kJ_per_mol": -63.1}, "other_saddles_or_held_points": {"about": "These are the structures' own B3LYP-D4 energies, with no thermal terms, above the reactants' complex. None is on the paths above.", "list": [{"between": ["the reactants' complex", "the products' complex"], "is_a_saddle": true, "energy_kJ_per_mol": 54.7, "changing_bonds_ang": ["N–Ga 2.98"]}]}, "starts_in_the_search": 11737, "series": ["M(OH)₂(H₂O)–NHM(OH)₂(H₂O), in which what changes is the element M", "Ga(OH)₂(H₂O)–NHGa(OH)₂(H₂O) with each etchant"], "structures_ang": {"the separate cluster": ["O -0.517 -1.581 -1.218", "Ga 0.485 -1.435 0.378", "O -0.716 -1.233 1.777", "O 1.844 -2.663 0.526", "N 1.234 0.393 0.251", "Ga -0.198 1.701 -0.057", "O -0.881 0.864 -1.710", "O -1.450 1.530 1.270", "O 0.253 3.384 -0.599", "H -0.039 -2.058 -1.913", "H -1.351 -1.961 1.838", "H 1.505 -3.556 0.693", "H -1.798 1.090 -1.943", "H 1.934 0.441 -0.496", "H -0.809 -0.175 -1.631", "H -1.407 0.604 1.590", "H 0.181 4.025 0.124", "H 1.729 0.631 1.117"], "the reactants' complex": ["O 0.613 -2.228 1.308", "Ga -0.940 -0.949 0.710", "O -2.192 -1.974 1.572", "O -2.486 0.270 0.071", "N 0.103 0.586 1.322", "Ga 1.018 1.665 -0.080", "O 0.372 3.405 0.009", "O 0.425 1.010 -1.741", "O 2.837 1.513 0.103", "Cl 3.422 -1.657 0.269", "O -0.554 -1.259 -1.165", "O -2.253 2.872 -0.141", "O 1.398 -2.939 -1.746", "H 1.539 -2.022 0.990", "H -1.787 -2.690 2.082", "H -3.303 0.127 0.574", "H -0.218 1.606 -2.153", "H 0.807 0.277 2.000", "H 0.628 3.856 0.828", "H -2.372 1.271 -0.021", "H -0.517 1.221 1.835", "H 3.087 0.567 0.160", "H -0.198 -0.361 -1.532", "H 0.162 -1.937 -1.368", "H -2.566 3.185 -1.004", "H 0.462 -3.164 1.093", "H -1.299 3.159 -0.084", "H 2.147 -2.570 -1.219", "H 1.666 -2.839 -2.673"], "held point 1": ["O -0.496 -1.726 0.746", "Ga -1.715 -0.317 0.219", "O -3.060 -0.308 1.465", "O -2.138 -0.658 -1.544", "N -0.754 1.374 0.391", "Ga 0.820 1.844 -0.688", "O 2.230 0.832 -0.054", "O 0.683 1.305 -2.531", "O 1.027 3.655 -0.888", "Cl 1.421 1.276 3.058", "O 0.208 -1.539 3.237", "O 1.702 -1.683 -0.661", "O 0.134 -1.112 -2.847", "H -0.240 -1.688 1.729", "H -3.623 -1.094 1.404", "H -2.857 -1.302 -1.627", "H 0.103 1.855 -3.084", "H -0.404 1.416 1.363", "H 2.200 0.870 0.927", "H 0.459 0.290 -2.722", "H -1.442 2.131 0.310", "H 0.932 4.124 -0.045", "H -0.562 -1.510 3.826", "H 0.593 -0.623 3.267", "H 2.426 -2.296 -0.466", "H 0.363 -1.781 0.218", "H 2.018 -0.757 -0.430", "H 0.732 -1.497 -2.167", "H -0.762 -1.079 -2.406"], "intermediate 1": ["O -0.310 -2.436 -1.462", "Ga 0.528 -0.827 -1.160", "O 1.962 -0.337 -2.211", "O -0.863 0.458 -1.469", "N 1.168 -0.654 0.686", "Ga 0.097 0.169 2.114", "O -0.056 1.997 1.871", "O -1.566 -0.653 2.060", "O 2.595 2.208 -1.517", "Cl 1.125 -0.265 4.048", "O -3.000 -0.093 -0.114", "O 0.020 2.737 -0.703", "O -1.362 -3.223 0.998", "H -1.459 -2.350 1.439", "H 1.776 -0.429 -3.158", "H -0.568 1.406 -1.199", "H -1.735 0.252 -0.989", "H 2.058 -0.143 0.650", "H 0.566 2.493 2.425", "H 0.028 2.538 0.273", "H 2.419 1.287 -1.844", "H 1.414 -1.599 1.002", "H -2.069 -0.538 2.880", "H -2.535 -0.332 0.737", "H 0.313 -3.116 -1.763", "H 0.963 2.655 -0.990", "H -3.410 -0.915 -0.424", "H 2.900 2.703 -2.291", "H -0.998 -2.994 0.111"], "saddle 1": ["O 0.360 -0.874 1.076", "Ga -1.229 0.048 0.489", "O -2.451 -1.317 0.332", "O -0.797 0.681 -1.288", "N -1.232 1.614 1.511", "Ga 1.393 2.775 0.899", "O 1.921 1.067 1.477", "O 0.535 2.770 -0.772", "O 0.682 3.879 2.193", "Cl 3.383 3.779 0.428", "O 0.949 -2.770 -0.675", "O 0.639 -0.990 -2.716", "O -1.568 -3.667 -0.623", "H 1.089 -0.154 1.226", "H -3.309 -1.015 0.000", "H -0.225 1.536 -1.173", "H -0.277 0.037 -1.866", "H -1.392 1.429 2.504", "H 2.858 0.906 1.287", "H 1.140 3.052 -1.475", "H -1.956 2.271 1.215", "H -0.182 3.509 2.431", "H 1.640 -3.438 -0.547", "H 0.072 -3.248 -0.654", "H 0.828 -1.714 -2.070", "H 0.696 -1.587 0.458", "H 0.157 -1.411 -3.444", "H -1.772 -4.345 0.038", "H -1.953 -2.822 -0.261"], "the products' complex": ["O 1.431 1.355 3.309", "Ga 0.634 0.302 2.043", "O -0.028 -1.288 2.688", "O 1.914 -0.123 0.664", "N -0.837 1.188 1.075", "Ga -0.146 -0.062 -2.353", "O 0.118 1.632 -1.611", "O 0.669 -1.279 -1.204", "O -1.979 -0.303 -2.514", "Cl 0.882 -0.187 -4.334", "O -0.976 -2.664 0.590", "O -2.858 -0.684 0.066", "O 2.543 2.074 -0.615", "H 1.813 2.159 2.925", "H 0.601 -1.748 3.265", "H 1.442 -0.633 -0.119", "H 2.289 0.707 0.230", "H -1.617 0.535 0.858", "H -0.293 2.333 -2.139", "H 0.028 -1.833 -0.706", "H -0.503 1.538 0.154", "H -2.206 -1.074 -3.056", "H 1.669 1.997 -1.093", "H -0.597 -2.272 1.424", "H -1.043 -3.618 0.739", "H -2.620 -0.525 -0.881", "H -2.333 -1.482 0.293", "H 3.224 1.975 -1.297", "H -1.222 1.979 1.600"]}, "run_times": ["search by a learned potential (OrbMol-v2) plus a model of solvation (29 atoms): 702 s on 32 vCPUs (AMD EPYC).", "convergence of saddles, with the descents to their ends, by B3LYP-D4 in C-PCM water, in PySCF, 3 runs (29 atoms): 615 to 877 s each on 16 vCPUs (AMD EPYC).", "relaxation of the lowest candidates by B3LYP-D4 in C-PCM water, in PySCF, 4 runs (29 atoms): 324 to 667 s each on 16 vCPUs (AMD EPYC).", "search by a learned potential (OrbMol-v2) plus a model of solvation, 11 runs (11 to 29 atoms): 32 to 1,070 s each on 16 vCPUs (AMD EPYC, Intel Xeon).", "vibrations by B3LYP-D4 in C-PCM water, in PySCF, 6 runs (29 atoms): 888 to 1,014 s each on 32 vCPUs (AMD EPYC).", "def2-TZVPD single points in PySCF, in four functionals in SMD water, and in ωB97M-V also in C-PCM and a vacuum, 7 runs (29 atoms): 729 to 1,255 s each on 8 vCPUs (AMD EPYC, Intel Xeon).", "relaxation of the lowest candidates by B3LYP-D4 in C-PCM water, in PySCF (18 atoms): 242 s on 8 vCPUs (Intel Xeon).", "vibrations by B3LYP-D4 in C-PCM water, in PySCF (18 atoms): 504 s on 16 vCPUs (AMD EPYC).", "relaxation of the lowest candidates by B3LYP-D4 in C-PCM water, in PySCF, 4 runs (2 to 11 atoms): 16 to 324 s each on 4 vCPUs (AMD EPYC, Intel Xeon).", "vibrations by B3LYP-D4 in C-PCM water, in PySCF, 4 runs (2 to 11 atoms): 7 to 186 s each on 4 vCPUs (AMD EPYC).", "search by a learned potential (OrbMol-v2) plus a model of solvation, 2 runs (2 to 9 atoms): 9 to 285 s each on 4 vCPUs (AMD EPYC).", "def2-TZVPD single points in PySCF, in four functionals in SMD water, and in ωB97M-V also in C-PCM and a vacuum, 5 runs (2 to 18 atoms): 9 to 418 s each on 4 vCPUs (AMD EPYC)."]}